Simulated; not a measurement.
{"what": "Modifying a surface, as before an etch: added I, on bare Pt(111)", "coverage": "3 I atoms in the cell, which is 3.7 per nm², or 1/4 for each (1×1) cell of the unreconstructed face", "series": "The coverage changes, through 1, 3, 4, 6 and 9 in the cell.", "method": "Plane-wave PAW DFT in our DFT code, with a smooth cutoff centred on 570 eV, a shifted 4×4 mesh, a dipole correction, and Gaussian smearing of 0.2 eV, extrapolated to zero. Slabs and gases were relaxed in r²SCAN+rVV10. RPBE and rev-vdW-DF2 are single points on the r²SCAN+rVV10 structures and lattice, and of those only rev-vdW-DF2 has dispersion. The cell keeps the untreated lattice, so a modified layer can be strained. Energies have no zero-point, thermal or spin–orbit terms, and none is a barrier. Each slab's energy had a search for lower electronic states, spin-polarised ones included. Each gas is the lowest of a few shapes, in each functional's own lowest spin, which needn't be the measured ground state.", "starting_surface": "Pt₆₀, over 80.1 Å². The slab was cut from the bulk crystal, with 5 atomic layers. The lowest 2 are held at the bulk's places.", "search": "Basin hopping with short anneals, on the learned potentials PET-MAD-XS and PET-MAD-S (1.6), which have no spin, tried 9,039 structures, with the added atoms on the surface, in its bonds and beneath it. The lowest structures with other added elements were also tried here, first on a learned potential. The surface's own atoms could move, but none was added or lost. A structure didn't count if a molecule had come off, if two like added atoms had bonded, if one lay among the held atoms, or if it stood over 6 Å above the starting top. DFT calculated 16 of them and relaxed 8, with PET-MAD-S choosing the optimiser's steps. The lowest in this cell needn't be the real surface's form, nor one that it can reach.", "known_errors": "This kind's check against measurements passed for structures, and missed for energies and levels. In r²SCAN+rVV10, 25 bond lengths of adatoms on metals, Si and Ge were off by a mean 1.3% (0.03 Å), and the commonest site was right in all 30 layers, though for I on Ni(100) the lowest structure was a rebuilt one, and not the measured overlayer. It overbound H, O, Cl and I on metals by a mean 12% of the bond to the free atom (0.41 eV in 14 cases, against a mark of 8%), and by 28% in the four with a halogen. On those 14, rev-vdW-DF2 erred by 12% and RPBE by 5%. They take the lowest calculated coverage, which can be below the measured one. In r²SCAN+rVV10, eight changes of a work function, ionisation energy or electron affinity were off by a mean 38% (0.51 eV, against a mark of 25%), and 11 of 12 measured signs were right. The largest error was 87% (2.6 eV), for O on diamond, where the search found a rebuilt layer that the real surface needn't have. Against nine measured enthalpies of reactions among main-group gases, the bare electronic energies were off by a mean 2% (0.16 eV) in r²SCAN+rVV10, 8% in RPBE, 5% in rev-vdW-DF2 and 2% in HSE06. Against four of tungsten's fluorides, which also lack spin–orbit coupling, r²SCAN+rVV10 overbound by a mean 7% (0.9 eV). Removal energies haven't been checked against measurements, and aren't etch rates. They can jump by several eV between coverages, with how well the hole heals. Of about 1,600 whose remaining atoms another calculation also reached, a fifth were over 10% lower with the rest in its lowest known form. RPBE's removal energies can be far below the others'. In one test each on Si, TiN and HfO₂, relaxing the slabs in RPBE at its own volume raised them by 1, 5 and 19% (up to 0.65 eV), which closed under a fifth of that difference. A second search, twice as hard and from another seed, ended over 0.05 eV a cell above or below the first in 3 of 78 plain overlayers, and in 33 of 76 rebuilt layers. Those 33 differed by a median 3% of the mean reaction energy (0.04 eV), and four by over 10%. On the same structures and one k-point, VASP differed from our DFT code by a mean 0.7% in both 173 reaction energies (0.01 eV) and 100 removal energies (0.03 eV).", "doubts": ["Some of these results are doubtful; see the notes after them."], "lowest_structure_in_r²SCAN+rVV10": "The added atoms lie on the surface, and break none of its back bonds.", "reaction_energies_eV (negative is downhill)": [{"reaction": "1/2 I₂(g) → I(surface)", "mean_from_the_starting_surface": {"r²SCAN+rVV10": -1.93, "RPBE": -1.04, "rev-vdW-DF2": -1.7}, "methods_on_its_sign": "they agree", "mean_from_1_to_3_in_the_cell": {"r²SCAN+rVV10": -1.86, "RPBE": -0.98, "rev-vdW-DF2": -1.63}}, {"reaction": "I(g) → I(surface)", "mean_from_the_starting_surface": {"r²SCAN+rVV10": -2.98, "RPBE": -2.04, "rev-vdW-DF2": -2.82}, "methods_on_its_sign": "they agree"}, {"reaction": "HI(g) → I(surface) + 1/2 H₂(g)", "mean_from_the_starting_surface": {"r²SCAN+rVV10": -1.88, "RPBE": -1.01, "rev-vdW-DF2": -1.69}, "methods_on_its_sign": "they agree"}], "taking_off_an_atom": {"about": "The energy to take one atom of the surface into the gas, alone or with ligands from within 5 Å. PET-MAD-S ranked up to 12 unlike atoms that have enough within that reach, mostly with only their own and the nearest others, and DFT relaxed what the easiest of those left behind. That had no further search, so each value is an upper bound on its reaction's energy in this cell. A lone atom was taken from a modified site. Bonds and moves are net changes, since a like atom can drop into the hole. Only these products were tried.", "from_this_surface": [{"leaves_as": "Pt(g)", "its_unpaired_electrons_in_r²SCAN+rVV10": 2, "energy_eV": {"r²SCAN+rVV10": 6.79, "RPBE": 5.29, "rev-vdW-DF2": 6.55}, "methods_on_the_sign": "they agree", "bonds_cut": {"Pt–Pt": 9, "Pt–I": 1}, "atoms_tried": 1, "largest_move_of_the_rest_Å": 0.18}, {"leaves_as": "PtI₂(g)", "its_unpaired_electrons_in_r²SCAN+rVV10": 2, "energy_eV": {"r²SCAN+rVV10": 6.59, "RPBE": 3.81, "rev-vdW-DF2": 5.95}, "methods_on_the_sign": "they agree", "bonds_cut": {"Pt–Pt": 9, "Pt–I": 6}, "its_ligands": "It had none of its 2 ligands, and took 2 from other atoms.", "atoms_tried": 2, "largest_move_of_the_rest_Å": 0.25}], "from_the_starting_surface": [{"leaves_as": "Pt(g)", "its_unpaired_electrons_in_r²SCAN+rVV10": 2, "energy_eV": {"r²SCAN+rVV10": 7.4, "RPBE": 5.82, "rev-vdW-DF2": 7.03}, "methods_on_the_sign": "they agree", "bonds_cut": {"Pt–Pt": 9}, "atoms_tried": 1, "largest_move_of_the_rest_Å": 0.11, "doubts": ["Some of these results are doubtful; see the notes after them."], "notes_on_the_results": {"doubts": ["It's magnetic in r²SCAN+rVV10 (11.0 μB over all atoms) but hardly or not at all in RPBE, so that may be r²SCAN's known excess of magnetism."]}}]}, "the_modified_layer": {"about": "All in r²SCAN+rVV10, as means over each group. For the surface's own atoms, two numbers are the values before and after the modification. Bonds are judged by distance. A back bond joins two of the starting surface's atoms, other than H and terminal groups, and counts as broken once it's 25% longer or another atom has gone into it. ICOHP (more negative for a stronger covalent bond, and not a bond energy) and the bond order ICOBI come from our DFT code's own, still provisional projection, and compare only between bonds of the same elements. Bader's charges are left out where their basins are in doubt. Löwdin's depend on the projection, and show only trends.", "added_atoms": [{"atoms": "3 I, bonded to 3 Pt, in an fcc hollow", "height_over_those_Å": 2.15, "Bader_charge_e": 0.06, "Löwdin_charge_e": 0.04, "I–Pt": {"length_Å": 2.7, "ICOHP_eV": -1.67, "ICOBI": 0.28}}], "lowest_and_highest_added_atom_over_the_starting_top_Å": [2.18, 2.18], "mean_distance_to_the_nearest_like_added_atom_Å": {"I": 5.55}, "the_surface's_atoms": [{"atoms": "9 Pt, bonded to 1 I of the added atoms", "rise_Å": 0.04, "Bader_charge_e": [-0.05, -0.03], "change_of_Löwdin_charge_e": 0.06, "size_of_the_Hirshfeld_moment_μB": [0.18, 0], "back_bonds_an_atom": {"before": 9.0, "kept": 9.0}, "kept_back_bonds": {"to": "Pt", "length_Å": [2.782, 2.786], "ICOHP_eV": [-1.08, -1.04], "ICOBI": [0.184, 0.164]}}], "broken_back_bonds_in_the_cell": 0, "the_cell's_net_and_summed_absolute_moments_μB": {"before": [14.55, 14.5]}}, "levels_eV": {"work_function_before_and_after": {"r²SCAN+rVV10": [5.79, 4.49], "RPBE": [5.5, 4.24], "rev-vdW-DF2": [5.93, 4.53]}, "its_change": {"r²SCAN+rVV10": -1.31, "RPBE": -1.26, "rev-vdW-DF2": -1.4}}, "other_structures": {"others_that_r²SCAN+rVV10_relaxed_to_within_0.01_to_0.2_eV_a_cell": 3, "some_with_other_sites_or_bonds (which needn't be the next lowest)": [{"r²SCAN+rVV10_energy_above_this_one_eV_a_cell": 0.21, "added_atoms": "2 I bonded to 3 Pt, in an hcp hollow; 1 I bonded to 3 Pt, in an fcc hollow. Broken bonds of the surface's own: 0."}, {"r²SCAN+rVV10_energy_above_this_one_eV_a_cell": 0.77, "added_atoms": "3 I bonded to 3 Pt. Broken bonds of the surface's own: 12. New ones: 12."}]}, "structure": {"about": "Relaxed in r²SCAN+rVV10, in Cartesian Å, and without its 36 deepest atoms.", "cell": [[9.615, 0.0, 0.0], [-4.807, 8.327, 0.0], [0.0, 0.0, 29.0]], "added": ["I 4.81 5.55 13.23", "I 0.00 8.32 13.23", "I 0.00 2.77 13.23"], "others": ["Pt 1.64 2.77 11.09", "Pt 1.64 8.32 11.09", "Pt 3.99 1.42 11.09", "Pt -3.17 5.55 11.09", "Pt 8.79 1.35 11.09", "Pt -0.82 4.19 11.09", "Pt 3.99 6.97 11.09", "Pt -0.82 6.91 11.09", "Pt 3.99 4.13 11.09", "Pt -3.21 8.32 11.00", "Pt 1.60 5.55 11.00", "Pt 6.41 2.77 11.00", "Pt 3.20 2.77 8.85", "Pt 3.20 8.33 8.85", "Pt -1.60 5.55 8.85", "Pt 0.80 1.39 8.75", "Pt -1.60 2.77 8.75", "Pt 0.80 6.94 8.75", "Pt -1.60 8.33 8.75", "Pt 5.61 4.17 8.75", "Pt 3.21 5.55 8.75", "Pt 0.80 4.16 8.75", "Pt 5.61 1.38 8.75", "Pt 5.61 6.93 8.75"]}, "notes_on_the_results": {"doubts": ["Of the starting surface: It's magnetic in r²SCAN+rVV10 (14.5 μB over all atoms) but hardly or not at all in RPBE, so that may be r²SCAN's known excess of magnetism."]}, "run_times": ["r²SCAN+rVV10 relaxation of the starting surface in our DFT code, with other functionals' single points (60 atoms): 2,117 s on 16 vCPUs (AMD EPYC).", "r²SCAN+rVV10 relaxations of a gas in our DFT code, with other functionals' single points, 6 runs (1 to 3 atoms): 29 to 1,474 s each on 8 vCPUs (AMD EPYC).", "relaxations with the treatment undone, on the learned potential PET-MAD-S (1.6): 12 s on 32 vCPUs (AMD EPYC).", "r²SCAN+rVV10 relaxations of the surfaces that products leave behind, in our DFT code, with other functionals' single points, 2 runs (59 to 62 atoms): 1,170 to 2,273 s each on 32 vCPUs (AMD EPYC).", "basin hopping on the learned potentials PET-MAD-XS and PET-MAD-S (1.6), 2 runs (63 atoms): 581 to 640 s each on 16 vCPUs (AMD EPYC).", "r²SCAN+rVV10 relaxations of a coverage's candidates in our DFT code, with other functionals' single points (63 atoms): 9,333 s on 32 vCPUs (AMD EPYC).", "relaxations with a learned potential, and not DFT (63 atoms): 2 s on one shared H100."]}